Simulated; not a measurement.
{"formula": "MgFe6As4", "space_group": "P-6m2", "property": "magnetic ground state among collinear orders", "method": {"name": "r²SCAN", "program": "dft", "known_error": "On metals of V to Ni other than oxides and halides in our tests, it told rightly whether a magnet has a net moment or is an antiferromagnet in 82 of 96, made strong magnets' net moments 14% too large on average, and gave moments to 13 of 22 that have no magnetic order. Its competing phases and elements may have used any of our builds. Put on one zero, their energies agreed within 0.13 meV per atom in nine of ten, but about one magnetic run in fifty ended in another state."}, "notes": ["The moments are spins alone, and a site's is that within a sphere whose radius is about 0.4 of its atom's shortest bond.", "A label such as Fe1 counts that element's sites, in the structure's order.", "The polarisation is averaged over about 0.1 eV.", "Moments that are too large can reverse the polarisation's sign, as they do in iron.", "r²SCAN puts the magnetic metals Cr, Fe and Co too low in energy beside many of their compounds, so one that has been made can seem unstable, most of all where that element is among its competing phases.", "In our tests r²SCAN made most magnetic metals' net moments too large, a few by over half. A weak moment can be several times too large, and even a large one may not be real."], "caution": "Some of these results are doubtful; see the notes after them.", "structure": {"cell": {"a": 7.233, "c": 3.465}, "sites": [["Mg", "1a", 0, 0, 0], ["Fe", "3j", 0.5353, 0.4647, 0], ["Fe", "3k", 0.1994, 0.8006, 0.5], ["As", "1c", "1/3", "2/3", 0], ["As", "3k", 0.8224, 0.1776, 0.5]], "relaxed_in": "r²SCAN", "starting_structure": "a calculated one from the Alexandria database"}, "values": {"magnetic_order": "ferrimagnetic", "kind_of_order_is_decided_in_this_method": true, "net_moment_μB_per_formula_unit": 0.09, "magnetisation_T": 0.007, "site_moments_μB": {"Mg": -0.03, "Fe1": [2.85, -2.69], "Fe2": [2.47, -2.37]}, "spin_polarisation_at_fermi_level_percent": 31, "list_of_orders": [{"order": "spins opposed in none of the Fe1–Fe1 pairs at 2.73 Å, 2/3 of the Fe2–Fe2 pairs at 2.80 Å and 1/3 of the Fe1–Fe2 pairs at 4.50 Å", "energy_meV_per_magnetic_atom": -38}, {"order": "the ground state's order (spins opposed in 2/3 of the Fe1–Fe1 pairs at 2.73 Å, 2/3 of the Fe2–Fe2 pairs at 2.80 Å and all of the Fe1–Fe2 pairs at 4.50 Å)", "energy_meV_per_magnetic_atom": -32}, {"order": "spins opposed in 2/3 of the Fe1–Fe1 pairs at 2.73 Å, none of the Fe2–Fe2 pairs at 2.80 Å and 2/3 of the Fe1–Fe2 pairs at 4.50 Å", "energy_meV_per_magnetic_atom": -28}, {"order": "parallel spins", "energy_meV_per_magnetic_atom": 0}]}, "ground_state": {"method": "r²SCAN", "program": "dft", "energy_above_hull_meV_per_atom": 104}, "notes_on_the_results": {"notes": ["By their coarse meshes of k-points, the list's energies can be several meV off.", "Spins are opposed in 1/3 of the Fe1–Fe2 pairs at 2.82 Å and in 2/3 of the Fe1–Fe1 pairs at 2.85 Å.", "This is the lowest state found from 16 collinear starts. The list's distances and energies, per Fe, are from rougher runs with fewer k-points, on the structure relaxed from parallel spins. With the two compared states relaxed and with the full k-points, this state lies 73 meV per Fe below parallel spins. The order that is lowest in the list ends 8.2 meV per Fe above this one. The list leaves out further states, from −20 up.", "By our own fit to the orders' energies, the couplings compete. So a non-collinear order, which this search leaves out, may be lower.", "In its magnetic order, a distortion strains the crystal by up to 1.4% and shifts atoms by up to 0.10 Å, which is averaged out in the structure that is given."]}}